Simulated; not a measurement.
{"material": "amorphous SiO₂/largely crystalline HfO₂ with an oxide layer of 75% Dy and 25% La", "family": "dipole layers between amorphous silica and largely crystalline hafnia", "design": {"dopant": "La", "codopant": "Dy", "share": 75}, "added_cations_1e14_per_cm2": {"Dy": 5.44, "La": 1.81}, "method": "Learned potentials made this structure. NEP89 quenched the two films, and PET-MAD relaxed them, and then, with every mass set to 25 u, melted the middle of the stack at 5000 K, held it at 3200 K for 4.5 ps, cooled it to 1400 K in 9 ps and then to 100 K, and relaxed it. r²SCAN in our DFT code at 500 eV (PAW, Γ point, dipole correction) then relaxed it for up to 12 steps, towards 0.12 eV/Å. Atoms tagged 0 stayed where the potentials put them, and those tagged 2 moved as one body. The undoped stacks' and crystalline oxides' values were calculated beforehand in our DFT code, with the same PAW files. A threshold shift is the vacuum step of a blank, which is the same stack with a layer of HfO₂, less this stack's. The learned potential is poor for open 4f shells, so it melted Y in place of Dy, and only the DFT relaxation tells the two apart. There Dy is trivalent, with its 4f electrons held in the core, so their levels are left out of the gap.", "check_against_measurements": "This method missed its check: for six elements, differences between mean shifts were 0.32 V off, where 0.25 was allowed and predicting no change gives 0.44. That supports a large change's direction, and not its size. The other quantities are unchecked. Measured with Dy alone, in other stacks: about −0.25 V from a 1 nm cap, of which an unknown share reached the interface (Van Elshocht et al., Journal of Vacuum Science and Technology B 27, 209, 2009).", "limits": "There is no silicon channel, gate metal or fixed charge, and the layer was put at the interface by hand. The potentials have no explicit long-range electrostatics. PET-MAD's energies favour large dipoles more than r²SCAN's do, so it probably exaggerates differences between layers. The slab's free faces can set its gap. The melt's height is fixed by an assumed volume for each oxide, which the added thickness mostly repeats.", "note": "This is one small glass. Its step scatters from glass to glass by 0.6 to 1.2 V, depending on the layer, so only the mean of many is a prediction. A state's shares are as our DFT code divides it among the atoms, and another division would give other shares.", "caution": "Some of these results are doubtful; see the notes after them.", "zero_of_the_shifts": "The blank only adds HfO₂ to HfO₂, which should shift nothing, yet its vacuum step lies 0.26 ± 0.05 V from that of the stack with no layer, for an unknown cause. So the zero of these shifts is unsure by about that much, and those from the blank were mostly more negative than the measured ones.", "threshold_shift_of_all_cells_V": {"mean": -0.403, "standard_error": 0.076, "cells": 128, "mean_from_the_stack_with_no_layer": -0.138}, "r2SCAN": {"vacuum_step_hafnia_less_silica_eV": -1.259, "slab_gap_eV": 4.413, "highest_filled_state_shares": {"Si": 0.0, "O": 0.95, "Hf": 0.05, "La": 0.0, "Dy": 0.0}, "lowest_empty_state_shares": {"Si": 0.01, "O": 0.38, "Hf": 0.45, "La": 0.14, "Dy": 0.02}, "threshold_shift_V": -0.654, "largest_force_left_eV_per_angstrom": 0.102, "dopants": {"Dy": {"effective_coordination_number": 5.58, "oxygen_bond_angstrom": 2.264, "share_of_its_oxygens_on_Si": 0.5, "share_of_its_oxygens_on_Hf": 0.57}, "La": {"effective_coordination_number": 5.62, "oxygen_bond_angstrom": 2.449, "share_of_its_oxygens_on_Si": 0.46, "share_of_its_oxygens_on_Hf": 0.54}}, "Si_O_Si_bridges": 40, "oxygens_on_one_Si": 16, "O_O_bonds": 0}, "structure_from_the_learned_potentials": {"cell_angstrom": [10.5, 10.5, 29.0], "elements": "Si Si O O O O Si Si O Si Si Si O O Si O O O O O Si Si Si O Si Si O O Si Si O Si O O O O O Si Si O O O O O O O O O O O Si O Si O O O Si O O O Si O O O O O O O O Si Si O O O O O O O O Hf Hf O Hf Hf O O Hf O O Hf Hf O O O Hf O O O O O O O Hf O O Hf Hf Hf Hf O O Hf Hf O O O Hf Hf O O O O O O Hf O O Hf Hf O O O O Hf O O Hf O O O Hf O Hf O O La Dy Dy Dy La O O Dy O Dy O O O O O O O Dy O", "tags": "01010001011101111101010101100000111011110001101110110101101000011001101012222211222222211221121212121111111222211221222111212212121221111122111111111111111111111111", "positions_angstrom": [[0.085, 1.847, 6.192], [1.085, 8.207, 9.206], [5.733, 1.923, 8.855], [9.06, 2.872, 12.096], [9.48, 2.924, 5.561], [9.494, 8.159, 6.132], [8.336, 3.964, 6.188], [1.806, 8.622, 11.956], [6.788, 7.422, 5.902], [3.505, 4.491, 11.041], [5.863, 1.324, 10.479], [2.255, 3.636, 13.587], [6.843, 3.628, 5.613], [4.501, 5.767, 11.115], [1.34, 9.299, 14.79], [9.418, 2.202, 15.522], [4.692, 7.941, 9.627], [8.534, 1.568, 9.392], [8.656, 5.58, 6.084], [5.449, 0.828, 14.791], [0.212, 9.227, 6.483], [9.16, 4.222, 11.115], [4.4, 2.756, 8.46], [7.769, 1.07, 13.287], [8.275, 7.118, 6.564], [8.814, 7.883, 9.512], [1.501, 9.144, 10.471], [4.267, 8.167, 5.121], [3.259, 9.254, 5.871], [3.869, 7.798, 8.239], [1.657, 8.867, 5.76], [5.261, 3.991, 5.874], [6.416, 2.555, 11.462], [8.216, 7.703, 10.959], [1.628, 5.156, 13.633], [4.216, 2.88, 5.249], [0.539, 7.938, 14.943], [5.657, 0.387, 16.353], [4.578, 7.419, 11.16], [3.752, 3.464, 9.81], [1.594, 2.156, 5.643], [10.28, 0.24, 5.996], [2.362, 7.375, 8.667], [3.316, 8.067, 11.968], [1.447, 9.705, 13.134], [8.092, 7.309, 8.184], [7.016, 0.131, 10.692], [1.22, 2.538, 13.159], [7.097, 3.618, 13.755], [3.715, 9.208, 7.442], [7.551, 2.537, 12.627], [8.774, 9.475, 9.162], [5.203, 6.975, 5.8], [5.784, 7.878, 12.086], [8.313, 3.641, 7.768], [9.641, 0.136, 11.396], [8.604, 0.169, 10.202], [0.012, 2.103, 7.794], [10.343, 7.24, 9.551], [4.516, 6.73, 7.24], [3.172, 1.799, 5.92], [5.078, 5.465, 5.174], [3.427, 1.845, 7.531], [10.037, 5.231, 12.054], [9.936, 3.746, 9.79], [3.462, 0.288, 5.364], [4.916, 3.97, 7.487], [3.591, 3.713, 12.533], [4.732, 0.654, 11.395], [9.313, 2.744, 8.662], [1.045, 5.738, 12.213], [0.502, 9.185, 8.102], [3.206, 6.016, 20.316], [4.277, 4.248, 22.066], [1.8, 2.492, 23.824], [4.609, 5.998, 23.878], [9.859, 2.49, 23.879], [1.8, 5.995, 23.825], [7.157, 0.825, 16.956], [1.024, 0.338, 19.86], [3.166, 9.494, 22.351], [7.049, 9.496, 23.823], [5.754, 7.744, 23.453], [0.503, 4.24, 23.454], [4.277, 0.746, 22.067], [1.749, 7.745, 21.865], [0.502, 7.741, 23.452], [8.012, 4.034, 18.052], [8.315, 2.612, 20.299], [0.505, 0.741, 23.454], [8.417, 9.493, 22.351], [3.051, 2.435, 20.295], [2.966, 3.307, 15.003], [9.529, 0.742, 22.066], [4.638, 5.057, 17.182], [6.999, 7.741, 21.866], [8.059, 6.133, 15.246], [1.8, 9.493, 23.824], [2.822, 9.749, 20.199], [7.051, 5.996, 23.825], [5.708, 2.334, 19.477], [5.444, 6.772, 16.336], [2.226, 4.281, 19.74], [0.393, 0.074, 15.294], [5.556, 9.274, 16.448], [2.217, 7.7, 19.61], [9.732, 4.93, 18.796], [3.166, 5.997, 22.351], [5.752, 0.744, 23.453], [4.608, 9.494, 23.878], [7.047, 2.493, 23.823], [6.026, 8.166, 19.794], [7.204, 7.764, 16.014], [9.86, 5.991, 23.876], [1.749, 4.244, 21.868], [0.542, 3.331, 19.128], [8.416, 2.491, 22.352], [8.416, 5.992, 22.351], [4.606, 2.497, 23.879], [8.087, 9.334, 20.191], [1.919, 8.101, 17.686], [3.049, 3.942, 17.929], [9.527, 4.24, 22.067], [4.246, 7.895, 18.797], [3.166, 2.496, 22.351], [6.999, 0.743, 21.867], [0.39, 8.958, 19.715], [5.751, 4.245, 23.454], [6.872, 4.092, 19.748], [6.996, 4.245, 21.868], [8.346, 5.639, 20.179], [1.749, 0.746, 21.866], [9.527, 7.743, 22.064], [9.164, 8.548, 18.614], [7.204, 8.599, 14.237], [8.794, 9.018, 16.651], [4.123, 1.025, 19.243], [5.747, 3.848, 16.086], [4.278, 7.746, 22.064], [9.859, 9.491, 23.878], [9.131, 0.488, 16.48], [9.63, 6.793, 17.89], [3.804, 8.079, 16.749], [7.175, 7.863, 18.289], [5.538, 10.073, 19.662], [7.657, 6.534, 12.723], [10.177, 1.078, 13.194], [0.868, 6.508, 16.446], [7.412, 0.879, 19.506], [1.383, 2.643, 16.813], [0.898, 7.32, 12.254], [2.074, 0.934, 18.369], [8.142, 4.048, 15.867], [1.991, 5.103, 11.048], [6.156, 9.976, 12.866], [1.007, 5.932, 19.286], [3.071, 6.194, 16.409], [2.845, 9.236, 15.367], [7.741, 4.884, 11.071], [4.504, 1.036, 17.283], [10.406, 4.517, 16.759], [5.544, 5.315, 18.919], [5.048, 2.895, 14.308], [9.675, 0.436, 18.394]]}, "structure_after_r2SCAN": {"cell_angstrom": [10.5, 10.5, 29.0], "elements": "Si Si O O O O Si Si O Si Si Si O O Si O O O O O Si Si Si O Si Si O O Si Si O Si O O O O O Si Si O O O O O O O O O O O Si O Si O O O Si O O O Si O O O O O O O O Si Si O O O O O O O O Hf Hf O Hf Hf O O Hf O O Hf Hf O O O Hf O O O O O O O Hf O O Hf Hf Hf Hf O O Hf Hf O O O Hf Hf O O O O O O Hf O O Hf Hf O O O O Hf O O Hf O O O Hf O Hf O O La Dy Dy Dy La O O Dy O Dy O O O O O O O Dy O", "tags": "01010001011101111101010101100000111011110001101110110101101000011001101012222211222222211221121212121111111222211221222111212212121221111122111111111111111111111111", "positions_angstrom": [[0.085, 1.847, 6.192], [1.08, 8.2, 9.189], [5.733, 1.923, 8.855], [9.063, 2.824, 12.033], [9.48, 2.924, 5.561], [9.494, 8.159, 6.132], [8.336, 3.964, 6.188], [1.773, 8.622, 11.902], [6.788, 7.422, 5.902], [3.38, 4.447, 10.982], [5.826, 1.265, 10.424], [2.246, 3.667, 13.633], [6.843, 3.628, 5.613], [4.353, 5.731, 11.094], [1.128, 9.136, 14.69], [9.22, 1.986, 15.374], [4.682, 7.926, 9.626], [8.527, 1.584, 9.408], [8.656, 5.58, 6.084], [5.276, 0.598, 14.568], [0.212, 9.227, 6.483], [9.141, 4.195, 11.072], [4.4, 2.756, 8.46], [7.693, 1.02, 13.191], [8.275, 7.118, 6.564], [8.815, 7.899, 9.501], [1.497, 9.167, 10.427], [4.267, 8.167, 5.121], [3.259, 9.254, 5.871], [3.869, 7.798, 8.239], [1.657, 8.867, 5.76], [5.261, 3.991, 5.874], [6.36, 2.5, 11.402], [8.232, 7.755, 10.96], [1.595, 5.16, 13.561], [4.216, 2.88, 5.249], [0.3, 7.785, 14.75], [5.393, 0.161, 16.142], [4.51, 7.372, 11.139], [3.693, 3.434, 9.775], [1.594, 2.156, 5.643], [10.28, 0.24, 5.996], [2.362, 7.375, 8.667], [3.3, 8.105, 11.958], [1.313, 9.663, 13.076], [8.092, 7.309, 8.184], [6.986, 0.084, 10.613], [1.158, 2.51, 13.599], [7.048, 3.582, 13.593], [3.715, 9.208, 7.442], [7.538, 2.486, 12.514], [8.781, 9.485, 9.115], [5.203, 6.975, 5.8], [5.751, 7.758, 12.037], [8.313, 3.641, 7.768], [9.607, 0.105, 11.382], [8.59, 0.157, 10.173], [0.012, 2.103, 7.794], [10.336, 7.235, 9.529], [4.516, 6.73, 7.24], [3.172, 1.799, 5.92], [5.078, 5.465, 5.174], [3.427, 1.845, 7.531], [9.973, 5.203, 12.056], [9.965, 3.747, 9.771], [3.462, 0.288, 5.364], [4.916, 3.97, 7.487], [3.434, 3.606, 12.435], [4.686, 0.603, 11.327], [9.313, 2.744, 8.662], [0.987, 5.714, 12.145], [0.502, 9.185, 8.102], [2.885, 5.824, 20.081], [3.906, 4.067, 21.818], [1.43, 2.312, 23.576], [4.239, 5.817, 23.63], [9.489, 2.31, 23.63], [1.43, 5.814, 23.577], [6.88, 0.597, 16.77], [0.709, 0.199, 19.583], [2.796, 9.314, 22.103], [6.679, 9.315, 23.574], [5.384, 7.563, 23.204], [0.132, 4.059, 23.206], [3.906, 0.565, 21.819], [1.378, 7.564, 21.617], [0.131, 7.56, 23.204], [7.728, 3.838, 17.853], [7.963, 2.459, 20.063], [0.135, 0.56, 23.206], [8.047, 9.313, 22.103], [2.691, 2.217, 20.054], [3.128, 3.45, 14.97], [9.159, 0.561, 21.818], [4.304, 4.71, 16.74], [6.629, 7.56, 21.617], [7.882, 5.994, 15.113], [1.43, 9.312, 23.576], [2.497, 9.586, 19.949], [6.68, 5.816, 23.577], [5.375, 2.147, 19.242], [5.157, 6.509, 16.049], [1.946, 4.087, 19.47], [0.18, -0.106, 15.224], [5.288, 9.049, 16.266], [1.908, 7.524, 19.374], [9.427, 4.7, 18.623], [2.795, 5.816, 22.103], [5.381, 0.563, 23.205], [4.238, 9.313, 23.63], [6.676, 2.312, 23.575], [5.702, 8.039, 19.599], [6.93, 7.55, 15.902], [9.489, 5.811, 23.628], [1.379, 4.063, 21.62], [0.244, 3.118, 18.925], [8.046, 2.31, 22.104], [8.046, 5.811, 22.103], [4.236, 2.316, 23.631], [7.722, 9.156, 19.972], [1.622, 7.93, 17.465], [2.758, 3.666, 17.693], [9.156, 4.059, 21.819], [3.943, 7.706, 18.611], [2.796, 2.315, 22.103], [6.628, 0.562, 21.619], [0.081, 8.791, 19.482], [5.381, 4.064, 23.206], [6.506, 3.919, 19.477], [6.626, 4.065, 21.62], [7.99, 5.472, 19.95], [1.379, 0.565, 21.618], [9.157, 7.562, 21.816], [8.853, 8.303, 18.472], [7.085, 8.499, 14.179], [8.557, 8.815, 16.544], [3.801, 0.86, 18.968], [5.665, 3.568, 15.824], [3.907, 7.565, 21.816], [9.489, 9.311, 23.63], [8.861, 0.28, 16.343], [9.28, 6.566, 17.72], [3.548, 7.82, 16.568], [6.84, 7.639, 18.106], [5.212, 9.923, 19.388], [7.633, 6.472, 12.672], [10.099, 1.026, 13.216], [0.548, 6.346, 16.298], [7.092, 0.713, 19.266], [1.111, 2.461, 16.506], [0.898, 7.289, 12.13], [1.763, 0.752, 18.076], [7.963, 3.883, 15.702], [1.864, 5.03, 10.959], [6.124, 9.855, 12.744], [0.732, 5.73, 18.969], [2.739, 5.987, 16.224], [2.636, 9.048, 15.237], [7.714, 4.827, 10.984], [4.227, 0.846, 17.014], [10.128, 4.321, 16.568], [5.151, 4.972, 18.509], [5.033, 2.682, 14.012], [9.368, 0.315, 18.248]]}, "notes_on_the_results": {"known_limit": "Where our DFT code holds a lanthanide's 4f shell in the core, it uses pslibrary's PAW files with an added f projector. That projector was set by agreement with VASP, so a repeat in VASP isn't wholly independent. "}, "run_times": ["melt and quench of 2 cells with the learned potential PET-MAD, 64 runs (164 atoms): 2,496 to 7,906 s each on 4 vCPUs (AMD EPYC, Intel Xeon).", "r²SCAN relaxation in our DFT code, 128 runs (164 atoms): 144 to 1,318 s each on 16 vCPUs (AMD EPYC, Intel Xeon).", "HSE06 single point in our DFT code, 4 runs (164 atoms): 440 to 667 s each on 16 vCPUs (AMD EPYC)."]}